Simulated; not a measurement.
{"molecule": "MoO2(OMe)", "what": "The cross section and rate for the ionisation of methoxodioxomolybdenum by electrons, with its polarisability, in the gas", "formula": "CH3MoO3", "ligands": {"OMe": "methoxo"}, "about": "Each species is calculated as one molecule in vacuum, in its lowest form found. Molecules are chosen to fill series, and some have never been made.", "series": ["The ions of MO2(OMe), in the gas", "The ions of MoO2X, in the gas", "The ions of MoOₙ(OMe), in the gas", "The ions of MoO2(OMe)ₙ, in the gas"], "method": {"structure": "The lowest form found of the neutral, a doublet, from starts that the learned potential OrbMol-v2 proposed. It was relaxed in ωB97X-D3(BJ), in PySCF.", "cross_section": "The binary-encounter-Bethe (BEB) model of Kim and Rudd (Phys. Rev. A 50, 3954), a formula with no fitted constant, on the binding and kinetic energies of Hartree–Fock orbitals from PySCF 2.15.1. Those are in def2-TZVP. The level with the largest share (78%) of the orbital that ωB97X-D3(BJ)'s ion lacks is moved to ωB97M-V's vertical ionisation energy, as is any that lies above that, and the others keep Hartree–Fock's energies, which are often too deep. The rates depend strongly on those levels, so they're rougher than the peak. It's the total over all the ions that a collision gives, but leaves out excitation followed by autoionisation. Orbitals of like energies are listed together. Atoms beyond Ne have that basis uncontracted, and SBKJC core potentials, after Huo and Kim (Chem. Phys. Lett. 319, 576). Ionisation from those cores is left out.", "on_G₀W₀'s_levels": "The same sum, on ωB97X-D3(BJ)'s orbitals in that basis, with their binding energies from PySCF's G₀W₀ (density-fitted, by analytic continuation), and with no level moved. Each estimates a band of the photoelectron spectrum, without spin–orbit coupling, though beyond about 20 eV a real band often breaks up into satellites. Levels that DFT puts deeper than 40 eV only keep DFT's energies, and are marked so. A level's make-up is Löwdin's, in the free atoms' orbitals. Each spin has levels of its own, which only roughly stand for the ion's multiplets.", "dipole_and_polarisability": "ωB97M-V without its VV10 term, in PySCF, with all electrons in x2c-TZVPPall and diffuse functions. The polarisability is the electronic part alone, from the dipole in small static fields."}, "checks_against_measurements": ["On 1 measured peak cross section of a transition metal's compound, BEB on Hartree–Fock's levels is off by 0.30 Å² (2.0%), but that is too few to judge. BEB on G₀W₀'s levels is off by 9.7%.", "The rates, and the cross sections away from the peak, aren't checked.", "On 23 measured first photoelectron bands of transition metals' compounds (mostly closed shells), G₀W₀ is off by a mean of 0.25 eV (2.6%) and at most 0.7 eV, which passes the limit of 5% that was set beforehand. Their deeper levels aren't checked.", "On 16 measured polarisabilities (of hydrides, halides, three metallocenes and OsO4), ωB97M-V is off by a mean of 0.31 Å³ (3.6%), which passes the limit of 6% that was set beforehand, as do its trends. It had no case like this one, so this counts as unchecked."], "vertical_ionisation_energy_eV": {"ωB97M-V": 9.01, "PBE0-D3(BJ)": 8.95, "r²SCAN-D4": 8.76, "B2GP-PLYP-D3(BJ)": 8.54, "CCSD(T)": 8.78}, "Hartree–Fock_orbitals_[binding_eV,kinetic_eV,electrons]": [[10.6, 47.9, 1, "moved to the ionisation energy"], [11.8, 51.3, 1], [12.5, 59.7, 1], [13.0, 55.4, 2], [13.3, 52.0, 1], [13.8, 49.0, 1], [13.8, 65.4, 1], [14.2, 50.2, 1], [14.4, 63.4, 1], [14.6, 55.2, 1], [15.3, 59.4, 1], [16.0, 56.2, 2], [16.5, 58.9, 3], [17.8, 37.0, 2], [17.9, 42.6, 2], [18.5, 48.7, 2], [25.7, 44.1, 2], [32.8, 81.2, 2], [34.6, 84.4, 2], [36.8, 72.2, 2], [51.5, 51.8, 1], [53.7, 49.6, 2], [55.6, 49.8, 3], [84.3, 33.1, 1], [86.5, 32.9, 1], [307.5, 436.0, 2], [560.2, 794.5, 6]], "BEB_cross_section_Å²": {"10 eV": 0.0639, "12 eV": 0.206, "15 eV": 0.78, "20 eV": 2.65, "30 eV": 5.94, "50 eV": 9.07, "70 eV": 10.2, "100 eV": 10.4, "200 eV": 8.92, "500 eV": 5.57, "1000 eV": 3.46}, "its_peak": {"eV": 93, "Å²": 10.4}, "BEB_rate_coefficient_for_Maxwellian_electrons_m³_per_s": {"kT = 2 eV": {"value": 1.5e-16, "with_the_methods'_highest_and_lowest_ionisation_energies": [1.5e-16, 1.8e-16]}, "kT = 3 eV": {"value": 1.3e-15, "with_the_methods'_highest_and_lowest_ionisation_energies": [1.3e-15, 1.4e-15]}, "kT = 5 eV": {"value": 9.7e-15, "with_the_methods'_highest_and_lowest_ionisation_energies": [9.7e-15, 1e-14]}, "kT = 10 eV": {"value": 5.8e-14, "with_the_methods'_highest_and_lowest_ionisation_energies": [5.8e-14, 5.9e-14]}}, "on_G₀W₀'s_levels": {"G₀W₀_levels_[binding_eV,kinetic_eV,electrons,make-up]": [[9.0, 45.9, 1, "50% Mo 4d, 27% O 2p"], [11.3, 64.3, 3, "92% O 2p"], [11.6, 58.6, 3, "80% O 2p"], [12.3, 61.2, 1, "79% O 2p"], [12.6, 59.3, 1, "71% O 2p"], [13.0, 53.6, 2, "54% O 2p, 26% Mo 4d"], [13.5, 54.1, 2, "60% O 2p, 36% Mo 4d"], [14.1, 58.2, 3, "58% O 2p, 24% Mo 4d"], [14.3, 56.6, 1, "59% O 2p, 28% Mo 4d"], [16.4, 37.2, 4, "40% C 2p, 32% O 2p"], [16.9, 51.1, 2, "48% O 2p, 23% C 2p"], [23.0, 46.5, 2, "36% C 2s, 30% H 1s"], [28.0, 83.8, 3, "82% O 2s"], [28.4, 85.1, 1, "82% O 2s"], [31.4, 72.4, 2, "67% O 2s"], [47.5, 50.4, 2, "96% Mo 4p", "DFT's"], [48.4, 49.8, 4, "94% Mo 4p", "DFT's"], [75.0, 33.1, 2, "96% Mo 4s", "DFT's"], [281.5, 435.6, 2, "99% C 1s", "DFT's"], [523.6, 793.9, 6, "100% O 1s", "DFT's"]], "BEB_cross_section_Å²": {"10 eV": 0.0654, "12 eV": 0.299, "15 eV": 1.44, "20 eV": 3.96, "30 eV": 7.7, "50 eV": 11.1, "70 eV": 12.2, "100 eV": 12.4, "200 eV": 10.4, "500 eV": 6.42, "1000 eV": 3.97}, "its_peak": {"eV": 88, "Å²": 12.4}, "BEB_rate_coefficient_for_Maxwellian_electrons_m³_per_s": {"kT = 2 eV": 2.3e-16, "kT = 3 eV": 2e-15, "kT = 5 eV": 1.4e-14, "kT = 10 eV": 7.7e-14}, "agreement": "Its first level, at 9.02 eV, is within 1% of ωB97M-V's vertical ionisation energy. Its peak is 19% above that on Hartree–Fock's levels, and its rate at kT = 3 eV is 55% above theirs."}, "in_ωB97M-V": {"dipole_moment_D": 4.08, "mean_polarisability_Å³": 9.37}, "atoms_in_ωB97X-D3(BJ)_Å": "Mo 0.000 0.000 0.000; O -0.569 0.981 -1.240; O 1.671 0.064 0.167; C -2.099 0.328 2.281; O -1.007 -0.184 1.544; H -2.648 -0.511 2.715; H -2.769 0.905 1.638; H -1.725 0.964 3.086", "run_times": ["ωB97X-D3(BJ) relaxations of a neutral species, with its vibrations, and its single points in four functionals and with spin–orbit coupling, and its ions at that structure, its Hartree–Fock orbitals and its dipole in small fields, in PySCF (8 atoms): 964 s on 4 vCPUs (AMD EPYC).", "ωB97X-D3(BJ) single points of a neutral and its cation, with the neutral's Hartree–Fock orbitals and G0W0 levels, in PySCF (8 atoms): 78 s on 4 vCPUs (Intel Xeon)."]}